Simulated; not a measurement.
{"material": "Fm-3m HoAs(100) on P6₃/mmc Hf(0001)", "family": "joints between two conductors", "design": {"substrate": "Hf", "film": "HoAs", "fit": 1}, "method": "One abrupt interface between two stoichiometric slabs in vacuum, at 0 K, with the film strained to the substrate. Indices are on the axes of each space group's standard setting. Each crystal was relaxed beforehand in r²SCAN+rVV10 in VASP. The learned potential PET-MAD ranked its faces and endings, and with D3 chose the arrangement, and but for magnetic metals and some other magnets set the film's thinning and inner displacements and each slab's far face, which DFT holds as they are. r²SCAN+rVV10 in our DFT code (PAW, 480 eV, dipole correction) relaxed up to 6 Å on each side of the interface, and the same atoms of each slab alone, for up to three pairs of endings. The values are those of the pair with the highest work of separation less the cost of its two cuts, which is the potential's less what the bare slabs gain in DFT.", "check_against_measurements": {"summary": "The works were compared with published values for 30 pairs. The 6 pairs of solid elements, whose values rest on estimated surface energies, were 0.27 J/m² off (root mean square), but the 24 of a metal on a carbide, nitride or boride, mostly measured as liquid drops and then raised by 28% (the median by which the solid metals' calculated surface energies exceed their liquids' measured surface tensions), were 1.3 J/m² too high on average, and their differences hardly beat predicting none (1.15 against 1.26 J/m²). The work functions of 41 faces, nearly all of elements, were 0.31 eV off, and 0.11 eV too low on average. Works between other compounds, and the distance, are unchecked. About a fifth of the library was added after this comparison: most of its magnets, ordered alloys and semimetals, every crystal of over 24 atoms, and those with Pr, Nd or a noble gas.", "properties": {"work of separation": {"bar": "missed, with an error in a change of 1.18 J/m², against a bar of 0.45 and 1.44 for predicting no change", "least_change_taken_as_resolved": "1.45 J/m²"}, "contact potential": {"bar": "missed, with an error in a change of 0.41 eV, against a bar of 0.30 and 0.82 for predicting no change", "least_change_taken_as_resolved": "0.45 eV"}}}, "known_limit": "Where our DFT code holds a lanthanide's 4f shell in the core, it uses pslibrary's PAW files with an added f projector. That projector was set by agreement with VASP, so a repeat in VASP isn't wholly independent.", "warnings": ["The 4f electrons of Ho are held in the core, as for a trivalent atom, by pslibrary's PAW files with an added f projector that was set by agreement with VASP.", "Nothing tests how far the two crystals would react in time, or whether this interface could be grown. Other faces, endings or oxygen contents can give very different values."], "caution": "Some of these results are doubtful; see the notes after them.", "substrate": {"formula": "Hf", "space_group": "P6_3/mmc", "lattice_lengths_A": [3.183, 3.183, 5.022], "face": "(0001)", "cells_in_the_ending": 1, "outer_planes_before_relaxing": "Hf, Hf at 2.5 Å", "bare_work_function_eV": 4.62}, "film": {"formula": "HoAs", "space_group": "Fm-3m", "lattice_lengths_A": [5.763, 5.763, 5.763], "face": "(100)", "cells_in_the_ending": 1, "outer_planes_before_relaxing": "HoAs, HoAs at 2.9 Å", "on_the_relaxed_bare_face": "each element's outermost atom lies at a depth of 0.0 Å for As and 0.2 Å for Ho", "note": "The lattice lengths are the unstrained crystal's, and the bare levels the strained film's.", "bare_work_function_eV": 4.0}, "fit": "8 cells of HoAs(100) on 15 of Hf(0001), with [010] along [7-5-20], in 131.6 Å² and 139 atoms; the film is strained by +1.5% and −2.4% in the plane and +0.4% along its normal", "values": {"work_of_separation_J_per_m2": 2.24, "shortest_distance_across_A": 2.72, "contact_potential_eV": -0.62}, "standard_errors": {}, "definitions": {"work_of_separation_J_per_m2": "The energy to part the interface into two relaxed slabs, with the film still strained.", "shortest_distance_across_A": "The shortest distance between an atom of the substrate and one of the film.", "contact_potential_eV": "The film's work function less the substrate's, on the bare faces that join."}, "search": ["the learned potential PET-MAD, with D3's dispersion, relaxed 32 placings, and has a work of separation of 2.28 J/m² for this one", "Hf ends, before relaxing and in one cell of its face, in Hf, Hf at 2.5 Å", "HoAs ends, before relaxing and in one cell of its face, in HoAs, HoAs at 2.9 Å", "the potential has no spin, and was given Y in place of Ho"], "other_endings": [], "bonding": "shortest distance across 2.72 Å (As–Hf, the film's atom first); contacts within 1.17 times their covalent radii and 0.7 Å of both atoms' shortest: As–Hf 15.2 per nm² at 2.72–3.43 Å, Ho–Hf 8.4 per nm² at 3.13–3.54 Å", "structure": {"cell_A": [[-3.183, 11.025, 0.0], [-11.14, -2.756, 0.0], [0.0, 0.0, 34.56]], "symbols": "Hf Hf Hf Hf Hf Hf Hf Hf Hf Hf Hf Hf Hf Hf Hf Hf Hf Hf Hf Hf Hf Hf Hf Hf Hf Hf Hf Hf Hf Hf Hf Hf Hf Hf Hf Hf Hf Hf Hf Hf Hf Hf Hf Hf Hf Hf Hf Hf Hf Hf Hf Hf Hf Hf Hf Hf Hf Hf Hf Hf Hf Hf Hf Hf Hf Hf Hf Hf Hf Hf Hf Hf Hf Hf Hf Ho As Ho As Ho As Ho As Ho As Ho As Ho As Ho As Ho As Ho As Ho As Ho As Ho As Ho As Ho As Ho As Ho As Ho As Ho As Ho As Ho As Ho As Ho As Ho As Ho As Ho As Ho As Ho As Ho As Ho As Ho As Ho As", "substrate_atoms": 75, "positions_from_the_learned_potential_A": [[-7.96, 0.92, 6.53], [-9.55, 1.84, 8.95], [-7.96, 0.92, 11.52], [-9.59, 1.82, 14.04], [-8.02, 0.87, 16.42], [-9.55, 3.67, 6.53], [-11.14, 4.59, 8.95], [-9.55, 3.68, 11.52], [-11.13, 4.64, 14.02], [-9.47, 3.77, 16.42], [-11.14, 6.43, 6.53], [-12.73, 7.35, 8.95], [-11.14, 6.43, 11.52], [-12.69, 7.38, 14.06], [-11.13, 6.53, 16.69], [-4.78, 0.92, 6.53], [-6.37, 1.84, 8.95], [-4.77, 0.92, 11.52], [-6.37, 1.81, 14.01], [-4.89, 0.73, 16.56], [-6.37, 3.67, 6.53], [-7.96, 4.59, 8.95], [-6.37, 3.68, 11.52], [-7.9, 4.56, 14.04], [-6.26, 3.52, 16.56], [-7.96, 6.43, 6.53], [-9.55, 7.35, 8.95], [-7.96, 6.43, 11.52], [-9.49, 7.31, 14.09], [-7.73, 6.3, 16.52], [-9.55, 9.19, 6.53], [-7.96, -0.92, 8.95], [-9.55, 9.19, 11.52], [-7.96, -0.97, 14.06], [-9.62, 9.13, 16.68], [-1.59, 0.92, 6.53], [-3.18, 1.84, 8.95], [-1.59, 0.92, 11.52], [-3.24, 1.84, 14.08], [-1.81, 0.91, 16.57], [-3.19, 3.67, 6.53], [-4.77, 4.59, 8.95], [-3.18, 3.68, 11.52], [-4.77, 4.59, 14.05], [-3.16, 3.67, 16.61], [-4.78, 6.43, 6.53], [-6.37, 7.35, 8.95], [-4.77, 6.43, 11.52], [-6.3, 7.32, 14.04], [-4.59, 6.42, 16.55], [-6.37, 9.19, 6.53], [-4.77, -0.92, 8.95], [-6.37, 9.19, 11.52], [-4.81, -0.96, 14.03], [-6.41, 9.08, 16.43], [-9.55, -1.84, 6.53], [-11.14, -0.92, 8.95], [-9.55, -1.84, 11.52], [-11.2, -0.88, 14.11], [-9.71, -1.75, 16.52], [-11.14, 0.92, 6.53], [-1.59, 4.59, 8.95], [-11.14, 0.92, 11.52], [-1.62, 4.64, 14.08], [-11.24, 1.12, 16.57], [-12.73, 3.67, 6.53], [-3.18, 7.35, 8.95], [-12.73, 3.68, 11.52], [-3.17, 7.37, 14.01], [-12.63, 3.87, 16.55], [-3.19, 9.19, 6.53], [-4.77, 10.11, 8.95], [-3.18, 9.19, 11.52], [-4.78, 10.15, 14.04], [-3.18, 9.27, 16.42], [-9.74, 0.58, 27.88], [-1.38, 2.65, 28.03], [-1.38, 2.64, 25.08], [-9.74, 0.58, 25.05], [-9.71, 0.56, 22.15], [-1.37, 2.64, 22.18], [-1.29, 2.59, 19.4], [-9.66, 0.46, 18.79], [-11.33, 6.09, 27.88], [-2.97, 8.16, 28.03], [-2.97, 8.16, 25.08], [-11.33, 6.09, 25.05], [-11.34, 6.06, 22.18], [-3.0, 8.14, 22.17], [-3.02, 8.1, 19.36], [-11.39, 5.97, 19.33], [-6.16, -1.49, 27.88], [-8.94, -2.18, 28.03], [-8.94, -2.18, 25.08], [-6.16, -1.49, 25.05], [-6.14, -1.45, 22.17], [-8.93, -2.18, 22.22], [-11.96, 8.76, 19.44], [-6.08, -1.36, 19.32], [-4.17, 1.96, 27.88], [-6.95, 1.27, 28.03], [-6.95, 1.27, 25.08], [-4.17, 1.96, 25.05], [-4.16, 1.98, 22.15], [-6.95, 1.31, 22.17], [-6.93, 1.34, 19.36], [-4.12, 2.06, 18.87], [-7.75, 4.02, 27.88], [-10.53, 3.34, 28.03], [-10.53, 3.33, 25.08], [-7.75, 4.02, 25.05], [-7.77, 4.04, 22.14], [-10.54, 3.3, 22.18], [-10.58, 3.26, 19.37], [-7.85, 4.13, 18.82], [-5.76, 7.47, 27.88], [-8.54, 6.78, 28.03], [-8.54, 6.78, 25.08], [-5.76, 7.47, 25.05], [-5.79, 7.48, 22.14], [-8.55, 6.79, 22.21], [-8.7, 6.88, 19.42], [-5.89, 7.5, 18.83], [-0.59, -0.11, 27.88], [-3.37, -0.8, 28.03], [-3.37, -0.8, 25.08], [-0.59, -0.11, 25.05], [-0.56, -0.12, 22.15], [-3.34, -0.77, 22.17], [-3.32, -0.73, 19.37], [-3.62, 10.9, 18.79], [-2.18, 5.4, 27.88], [-4.96, 4.71, 28.03], [-4.96, 4.71, 25.08], [-2.18, 5.4, 25.05], [-2.2, 5.39, 22.15], [-4.98, 4.73, 22.17], [-5.08, 4.78, 19.39], [-2.25, 5.3, 18.87]], "relaxed_positions_A": [[-7.96, 0.92, 6.53], [-9.55, 1.84, 8.95], [-7.96, 0.92, 11.52], [-9.58, 1.83, 14.04], [-8.06, 0.88, 16.42], [-9.55, 3.67, 6.53], [-11.14, 4.59, 8.95], [-9.55, 3.68, 11.52], [-11.13, 4.65, 14.01], [-9.46, 3.79, 16.37], [-11.14, 6.43, 6.53], [-12.73, 7.35, 8.95], [-11.14, 6.43, 11.52], [-12.71, 7.39, 14.03], [-11.18, 6.53, 16.6], [-4.78, 0.92, 6.53], [-6.37, 1.84, 8.95], [-4.77, 0.92, 11.52], [-6.39, 1.79, 14.02], [-4.88, 0.69, 16.52], [-6.37, 3.67, 6.53], [-7.96, 4.59, 8.95], [-6.37, 3.68, 11.52], [-7.87, 4.56, 14.01], [-6.22, 3.52, 16.5], [-7.96, 6.43, 6.53], [-9.55, 7.35, 8.95], [-7.96, 6.43, 11.52], [-9.46, 7.3, 14.11], [-7.62, 6.24, 16.52], [-9.55, 9.19, 6.53], [-7.96, -0.92, 8.95], [-9.55, 9.19, 11.52], [-7.98, -0.95, 14.03], [-9.65, 9.17, 16.59], [-1.59, 0.92, 6.53], [-3.18, 1.84, 8.95], [-1.59, 0.92, 11.52], [-3.26, 1.84, 14.07], [-1.8, 0.9, 16.52], [-3.19, 3.67, 6.53], [-4.77, 4.59, 8.95], [-3.18, 3.68, 11.52], [-4.75, 4.58, 14.04], [-3.13, 3.65, 16.56], [-4.78, 6.43, 6.53], [-6.37, 7.35, 8.95], [-4.77, 6.43, 11.52], [-6.3, 7.3, 14.01], [-4.57, 6.39, 16.49], [-6.37, 9.19, 6.53], [-4.77, -0.92, 8.95], [-6.37, 9.19, 11.52], [-4.82, -0.95, 14.01], [-6.42, 9.06, 16.37], [-9.55, -1.84, 6.53], [-11.14, -0.92, 8.95], [-9.55, -1.84, 11.52], [-11.22, -0.87, 14.12], [-9.74, -1.73, 16.49], [-11.14, 0.92, 6.53], [-1.59, 4.59, 8.95], [-11.14, 0.92, 11.52], [-1.63, 4.66, 14.07], [-11.22, 1.11, 16.51], [-12.73, 3.67, 6.53], [-3.18, 7.35, 8.95], [-12.73, 3.68, 11.52], [-3.16, 7.39, 14.02], [-12.59, 3.88, 16.51], [-3.19, 9.19, 6.53], [-4.77, 10.11, 8.95], [-3.18, 9.19, 11.52], [-4.78, 10.14, 14.04], [-3.2, 9.3, 16.42], [-9.74, 0.58, 27.77], [-1.38, 2.65, 27.92], [-1.38, 2.65, 24.97], [-9.74, 0.58, 24.94], [-9.71, 0.56, 22.1], [-1.37, 2.64, 22.1], [-1.26, 2.57, 19.36], [-9.65, 0.47, 18.8], [-11.33, 6.09, 27.77], [-2.98, 8.16, 27.92], [-2.97, 8.16, 24.97], [-11.33, 6.09, 24.94], [-11.34, 6.06, 22.1], [-3.0, 8.13, 22.1], [-3.01, 8.09, 19.34], [-11.39, 5.96, 19.25], [-6.16, -1.49, 27.77], [-8.94, -2.18, 27.92], [-8.94, -2.18, 24.97], [-6.16, -1.49, 24.94], [-6.13, -1.46, 22.1], [-8.92, -2.19, 22.14], [-11.96, 8.75, 19.42], [-6.07, -1.37, 19.25], [-4.17, 1.96, 27.77], [-6.95, 1.27, 27.92], [-6.95, 1.27, 24.97], [-4.17, 1.96, 24.94], [-4.16, 1.98, 22.1], [-6.94, 1.31, 22.1], [-6.92, 1.34, 19.34], [-4.13, 2.08, 18.8], [-7.75, 4.03, 27.77], [-10.53, 3.34, 27.92], [-10.53, 3.33, 24.97], [-7.75, 4.03, 24.94], [-7.78, 4.04, 22.09], [-10.55, 3.29, 22.1], [-10.57, 3.27, 19.34], [-7.84, 4.13, 18.78], [-5.76, 7.47, 27.77], [-8.55, 6.78, 27.92], [-8.54, 6.78, 24.97], [-5.76, 7.47, 24.94], [-5.79, 7.49, 22.09], [-8.56, 6.79, 22.14], [-8.71, 6.88, 19.4], [-5.9, 7.49, 18.78], [-0.59, -0.11, 27.77], [-3.37, -0.8, 27.92], [-3.37, -0.8, 24.97], [-0.59, -0.11, 24.94], [-0.56, -0.13, 22.1], [-3.34, -0.76, 22.1], [-3.33, -0.74, 19.34], [-3.63, 10.89, 18.8], [-2.18, 5.4, 27.77], [-4.96, 4.71, 27.92], [-4.96, 4.71, 24.97], [-2.18, 5.4, 24.94], [-2.2, 5.38, 22.1], [-4.98, 4.72, 22.09], [-5.11, 4.79, 19.35], [-2.27, 5.3, 18.8]], "largest_force_eV_per_A": 0.038}, "notes_on_the_results": {"warnings": ["HoAs has few states at its Fermi level, which its faces, strain or doping can therefore move, and it's calculated without spin–orbit coupling."]}, "run_times": ["structure search with the learned potential PET-MAD and D3 (139 atoms): 127 s on 16 vCPUs (AMD EPYC).", "r²SCAN+rVV10 relaxation of a slab in our DFT code, 3 runs (64 to 139 atoms): 87 to 1,080 s each on 16 vCPUs (Intel Xeon).", "r²SCAN+rVV10 single point of a slab in our DFT code, 2 runs (75 to 139 atoms): 325 to 1,317 s each on 60 vCPUs (AMD EPYC, Intel Xeon).", "r²SCAN+rVV10 single point of a slab in our DFT code (64 atoms): 136 s on 16 vCPUs (Intel Xeon)."]}